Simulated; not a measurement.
{"formula": "Ba4B11O20F", "space_group": "Cmc2_1", "property": "relaxed structure and ground state", "method": {"name": "BLYP", "program": "dft", "in_general": "The crystal is relaxed with density functional theory in a plane-wave PAW code, using BLYP, a GGA functional, with spin. DFT starts from a learned potential's guess (PET-MAD or PET-OMat) where that lies near the starting structure, and from the starting structure too where the guess goes far. A few collinear magnetic orders are tried wherever a moment survives, and the relaxation keeps the starting symmetry unless such an order lowers it. All this is at 0 K, for perfectly ordered crystals, without zero-point energy, spin–orbit coupling, a Hubbard U or long-range dispersion forces."}, "values": {"volume_Å3_per_atom": 13.02, "density_g_per_cm3": 3.57, "formation_energy_eV_per_atom": -2.806, "band_gap_eV": 4.81, "least_direct_gap_eV": 4.84, "magnetic_order": "none"}, "structure": {"cell": {"a": 19.244, "b": 11.014, "c": 8.844}, "sites": [["Ba", "4a", 0, 0.0796, 0], ["Ba", "4a", 0, 0.3297, 0.3503], ["Ba", "8b", 0.1755, 0.2443, 0.6903], ["B", "4a", 0, 0.3114, 0.7534], ["B", "8b", 0.0647, 0.4034, -0.0184], ["B", "8b", 0.1477, 0.2506, 0.0928], ["B", "8b", 0.1641, 0.0969, 0.3017], ["B", "8b", 0.1846, 0.0331, 0.0371], ["B", "8b", 0.1876, 0.4618, 0.015], ["O", "4a", 0, 0.2382, 0.6309], ["O", "4a", 0, 0.464, 0.0162], ["O", "8b", 0.0624, 0.3467, 0.8245], ["O", "8b", 0.0793, 0.3063, 0.0929], ["O", "8b", 0.1209, 0.5023, 0.4827], ["O", "8b", 0.1477, 0.1425, -0.0081], ["O", "8b", 0.1586, 0.0755, 0.4547], ["O", "8b", 0.1693, 0.0025, 0.2001], ["O", "8b", 0.1663, 0.2154, 0.2523], ["O", "8b", 0.2026, 0.3398, 0.0402], ["O", "8b", 0.2386, 0.4499, 0.5198], ["F", "4a", 0, 0.0837, 0.2889]], "relaxed_in": "BLYP", "starting_structure": "a measured one from the Crystallography Open Database", "before_relaxation": {"space_group": "Cmc2_1", "cell": {"a": 18.811, "b": 10.715, "c": 8.603}, "sites": [["Ba", "4a", 0, 0.0865, 0], ["Ba", "4a", 0, 0.3266, 0.3717], ["Ba", "8b", 0.1743, 0.2508, 0.7132], ["B", "4a", 0, 0.3301, 0.7835], ["B", "8b", 0.0645, 0.4166, 0.0134], ["B", "8b", 0.1469, 0.2542, 0.1118], ["B", "8b", 0.1617, 0.0993, 0.3238], ["B", "8b", 0.1805, 0.0322, 0.059], ["B", "8b", 0.1903, 0.4664, 0.0361], ["O", "4a", 0, 0.2413, 0.6697], ["O", "4a", 0, 0.4785, 0.0554], ["O", "8b", 0.0621, 0.3686, 0.8509], ["O", "8b", 0.079, 0.3133, 0.1162], ["O", "8b", 0.1223, 0.4896, 0.5211], ["O", "8b", 0.143, 0.1431, 0.0106], ["O", "8b", 0.1534, 0.0794, 0.4788], ["O", "8b", 0.1665, 0.0025, 0.2238], ["O", "8b", 0.168, 0.2201, 0.2725], ["O", "8b", 0.2033, 0.3413, 0.0495], ["O", "8b", 0.2431, 0.4474, 0.5357], ["F", "4a", 0, 0.0881, 0.2976]]}}, "measured": ["Measured at an unlisted temperature: a = 18.811 Å, b = 10.715 Å and c = 8.603 Å (Wu et al., Journal of the American Chemical Society, 2013; COD 4119492). The relaxed volume is 8.1% larger. In the measured cell, the relaxed fractional coordinates put every atom within 0.24 Å of its measured place."], "notes_on_the_results": {"notes": ["Relaxed Ba₄B₁₁O₂₀F: space group Cmc2_1, 72 atoms in the primitive cell, 13.02 Å³ per atom, 3.57 g/cm³", "Neighbours: Ba1 has 2 F at 2.56 and 2.59 Å (137° apart) and 12 O (4 at 2.93 to 3.04 and 8 at 3.52 to 3.80 Å) [5 more O at 4.18 to 4.30 Å]. Ba2 has 7 O (4 at 2.68 to 2.75 and 3 at 3.22 to 3.30 Å) and 1 F at 2.76 Å [2 more O at 3.55 Å]. Ba3 has 10 O at 2.72 to 3.54 Å [4 more O at 3.89 to 3.98 Å]. B1, B4 and B6 have 3 O at 1.35 to 1.41 Å. B2, B3 and B5 have 4 O at 1.45 to 1.52 Å. O1 has 1 B at 1.35 Å and 5 Ba (1 at 2.68 and 4 at 3.42 to 3.70 Å). O2, O3, O7, O8 and O11 have 2 B at 1.38 to 1.52 Å (118 to 128° apart) and 1 Ba at 2.70 to 2.98 Å. O4 and O6 have 2 B at 1.45 to 1.49 Å (118 to 120° apart) and 2 Ba at 2.75 to 3.04 Å. O5 has 2 B at 1.37 and 1.50 Å (118° apart) and 2 Ba at 3.22 and 3.54 Å. O9 has 2 B at 1.38 and 1.51 Å (122° apart) and 1 Ba at 3.13 Å. O10 has 2 B at 1.39 and 1.52 Å (122° apart) and 2 Ba at 2.85 and 3.31 Å. F has 3 Ba (1 at 2.56, 1 at 2.59 and 1 at 2.76 Å). The shortest Ba–B distance is 3.35 Å.", "DFT ends in this structure both from the starting structure and from a learned potential's guess.", "Formation energy: −2.806 eV per atom, from bcc Ba (space group Im-3m), α-rhombohedral B (space group R-3m), O₂ molecules and F₂ molecules.", "Magnetism: no moments survive from a start with parallel spins.", "Band gap (BLYP): 4.81 eV, indirect, from the zone-boundary point k = (1, 0, 0) to Γ. The least direct gap is 4.84 eV, at Γ. Here k is in the reciprocal axes of the conventional cell."]}, "run_times": {"this_calculation": ["The learned potential PET-MAD, first guess at the structure, which DFT may not use (72 atoms): 32 s on 4 vCPUs (AMD EPYC).", "BLYP single point, 3 runs (72 atoms): from 34 s (16 k-points, spin-polarised) to 41 s (48 k-points) on 16 vCPUs (Intel Xeon), summing to 1.9 min.", "BLYP relaxation, 2 runs (72 atoms): 14 s (8 k-points, 6 steps) and 37 s (16 k-points, 9 steps) on 16 vCPUs.", "BLYP single point with band energies, 2 runs (72 atoms, 12 k-points): 16 s (bands at 8 k-points) and 48 s (bands at 39 k-points) on 16 vCPUs (AMD EPYC).", "Together these used 63 vCPU-minutes."]}}